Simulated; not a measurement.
{"formula": "Ga0.933Au0.067Sb", "space_group": "F-43m", "property": "random alloy", "of": {"alloy": "Ga1-xAuxSb", "x": 0.067}, "method": {"name": "r²SCAN+rVV10 on a special quasirandom cell of 60 atoms, at 0 K and without the entropy of mixing", "program": "The DFT code, and icet 4.0 for the arrangement", "known_error": "We have no test on such alloys, and in our tests on six alloys of two metals, the mixing energy missed the measured or fitted one by 17 meV per atom on average, and by 48 in Cu–Au."}, "notes": ["In our tests two codes' mixing energies differed by up to 1.3 meV per atom, which here would be 0.04 eV in the interaction parameter.", "Neither end member was found to have moments, and the cell was calculated without spin.", "The cell holds only 2 Au atoms, so it is a rough stand-in for a random alloy.", "The distances are means over each shared site's 4 nearest atoms.", "The formation energy is relative to α-Ga, fcc Au and rhombohedral Sb.", "Our list of phases has no other structure of this formula, so none was compared."], "caution": "Some of these results are doubtful; see the notes after them.", "structure": {"cell": {"a": 6.105}, "sites": [[{"Ga": 0.933, "Au": 0.067}, "4a", 0, 0, 0], ["Sb", "4c", 0.25, 0.25, 0.25]], "relaxed_in": "r²SCAN+rVV10", "starting_structure": "one between the relaxed GaSb and AuSb, both begun in the structure of GaSb, which is a calculated one from the Materials Project"}, "values": {"mixing_energy_meV_per_atom": 9.2, "interaction_parameter_eV_per_shared_site": 0.295, "formation_energy_eV_per_atom": -0.169, "density_g_per_cm3": 5.84, "volume_Å3_per_atom": 28.44, "volume_above_vegards_law_percent": 0.0, "mean_nearest_neighbour_distances_Å": {"Ga–Sb": 2.64, "Au–Sb": 2.65}}, "ground_state": {"method": "r²SCAN+rVV10", "program": "dft", "energy_above_hull_meV_per_atom": 27}, "notes_on_the_results": {"notes": ["The cell has no gap in r²SCAN+rVV10, so HSE06 wasn't run.", "Among measured and predicted phases the hull is of GaSb (F-43m), AuSb2 (Pa-3) and AuGa (Pnma), and lies 18 meV per atom below the end members in this structure, from which the mixing energy is taken.", "The mixing energy takes the end members on their usual meshes, and would be 10.4 meV per atom with them on the cell's own k-points. In our tests on small cells of metals, the k-points left errors of up to 4 meV per atom in the mixing energy.", "The structure is the supercell's average, in GaSb's symmetry, and the atoms lie up to 0.08 Å from its sites. A learned potential took the relaxation's first steps, and DFT finished it."]}, "run_times": {"this_property": ["r²SCAN+rVV10 single point, 12 runs: from 2 s (2 atoms, 6×6×6 k-mesh) to 32 s (4 atoms, 512 k-points, spin-polarised, light settings) on 4 vCPUs (Intel Xeon), summing to 2.7 min.", "r²SCAN+rVV10 single point (60 atoms, 4×4×4 k-mesh): 16 min on 16 vCPUs (Intel Xeon).", "r²SCAN+rVV10 relaxation, 3 runs (2 atoms, 4 steps): from 8 s (7×7×7 k-mesh) to 32 s (15×15×15 k-mesh) on 4 vCPUs (Intel Xeon), summing to 63 s.", "r²SCAN+rVV10 relaxation (60 atoms, 3×3×3 k-mesh, 5 steps): 53 min on 16 vCPUs (Intel Xeon).", "r²SCAN+rVV10 single point with band energies, 3 runs (2 atoms): from 3 s (7×7×7 k-mesh, bands at 9 k-points) to 14 s (7×7×7 k-mesh, bands at 83 k-points) on 4 vCPUs (Intel Xeon), summing to 24 s.", "r²SCAN+rVV10+SOC single point with band energies, 2 runs (2 atoms, 6×6×6 k-mesh): 7 s (bands at 8 k-points) and 12 s (with a search for the band edges) on 4 vCPUs (Intel Xeon).", "The learned potential PET-MAD, first guess at the structure, which DFT may not use (2 atoms): 11 s on 4 vCPUs (AMD EPYC).", "The learned potential PET-MAD, relaxations of the shaken end members, with the choice of their supercell (60 atoms): 30 s on 4 vCPUs (Intel Xeon).", "icet and the learned potential PET-MAD, search for a special quasirandom structure, and its relaxation to start DFT from (60 atoms): 30 s on 4 vCPUs (AMD EPYC).", "Together these used 19 vCPU-hours.", "Of these, the runs added for a random alloy's supercell used 19 vCPU-hours.", "Its runs, timed or not, include those on its pure end members."]}}